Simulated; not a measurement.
{"formula": "Li2Ge3Br8", "space_group": "C2/m", "property": "band gap", "method": {"name": "HSE06, without phonons or spin–orbit coupling, but for the values that name the coupling", "program": "dft", "known_error": "In our tests on 31 oxides and halides of Zn, Cd, Ga, In, Ge, Sn or Sb, HSE06's gap was nearly always narrower than the measured one, by 0.55 eV on average."}, "notes": ["HSE06's band edges were sought on its k-mesh, at points where the ground state's bands lie at or near their edges, and where its own levels pointed to a narrower gap. So a place that symmetry doesn't fix is usually taken from those bands, and is only rough.", "Coordinates of k are in the reciprocal axes of the conventional cell."], "structure": {"cell": {"a": 13.674, "b": 7.9, "c": 6.854, "beta": 109.93}, "sites": [["Li", "4i", 0.248, 0, 0.4814], ["Ge", "2a", 0, 0, 0], ["Ge", "4h", 0, 0.2592, 0.5], ["Br", "4i", 0.132, 0, 0.7639], ["Br", "4i", 0.3751, 0, 0.2608], ["Br", "8j", 0.1286, 0.2464, 0.2574]], "relaxed_in": "r²SCAN+rVV10", "starting_structure": "a calculated one from the Alexandria database"}, "values": {"band_gap_eV": 3.27, "gap_type": "indirect, but nearly direct", "valence_top_at": "near k = (1, 0.2, 0)", "conduction_bottom_at": "zone-boundary point k = (1, 0, 0)", "least_direct_gap_eV": 3.29, "least_direct_gap_at": "zone-boundary point k = (1, 0, 0)", "band_gap_with_spin_orbit_eV": 3.24}, "ground_state": {"method": "r²SCAN+rVV10", "program": "dft", "energy_above_hull_meV_per_atom": 23, "band_gap_eV": 2.77, "magnetic_order": "none"}, "notes_on_the_results": {"notes": ["At their nearest, the two edges' k-points lie 0.16 Å⁻¹ apart.", "The gap with spin–orbit coupling is HSE06's, less the 0.03 eV that the coupling takes from the gap in r²SCAN on this structure."]}, "run_times": {"this_property": ["HSE06 single point with band energies (13 atoms, 30 k-points, bands at 6 k-points): 24 s on 16 vCPUs (Intel Xeon).", "r²SCAN single point (13 atoms, 30 k-points): 8 s on 4 vCPUs (Intel Xeon).", "r²SCAN single point (13 atoms, 126 k-points): 11 s on 16 vCPUs (Intel Xeon).", "r²SCAN single point with band energies (13 atoms, 30 k-points, bands at 82 k-points): 36 s on 16 vCPUs (Intel Xeon).", "r²SCAN single point with band energies, 2 runs (13 atoms, 30 k-points): 13 s (bands at 26 k-points) and 13 s (bands at 17 k-points) on 4 vCPUs (Intel Xeon).", "r²SCAN+SOC single point with band energies (13 atoms, 30 k-points, with a search for the band edges over many further k-points): 21 s on 16 vCPUs (Intel Xeon).", "Together these used 27 vCPU-minutes.", "Of these, the runs added for a study of the band edges with spin–orbit coupling (methods run: r²SCAN, r²SCAN+SOC) used 20 vCPU-minutes.", "A calculation may also rest on runs that weren't added for it."]}}